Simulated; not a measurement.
{"formula": "LaYMg2Ni8", "space_group": "R3m", "property": "relaxed structure and formation energy", "method": {"name": "r²SCAN", "program": "dft", "known_error": "On magnetic metals in our tests, it missed measured formation enthalpies by 0.08 eV per atom and volumes by 2% on average. Its competing phases and elements may have used any of our builds. Put on one zero, their energies agreed within 0.13 meV per atom in nine of ten, but about one magnetic run in fifty ended in another state."}, "notes": ["A learned potential took the relaxation's first steps, and DFT finished it. No distortion of lower symmetry was looked for, except any that an order of spins or orbitals brings, so the crystal may be unstable against one.", "The hull is built from a list of measured and predicted phases of these elements, in the same method. Most of those were relaxed by a learned potential and then loosely by DFT, which in a few left the potential's cell as it was.", "In our tests the cohesive energies of 22 transition metals missed by 0.4 eV per atom on average, and a compound carries its elements' errors in proportion.", "The states at the Fermi level are averaged over about 0.1 eV.", "A label such as Mg1 counts that element's sites, in the structure's order.", "Our list of phases has no other structure of this formula, so none was compared."], "caution": "Some of these results are doubtful; see the notes after them.", "values": {"formation_energy_eV_per_atom": -0.289, "energy_above_hull_meV_per_atom": 0, "cohesive_energy_eV_per_atom": 4.35, "band_gap_eV": 0.0, "states_at_fermi_level_per_eV_per_atom": 0.58, "unenhanced_sommerfeld_coefficient_mJ_per_K2_per_mol_of_atoms": 1.37, "density_g_per_cm3": 7.19, "volume_Å3_per_atom": 14.36, "magnetic_order": "ferromagnetic", "kind_of_order_is_decided_in_this_method": false, "net_moment_μB_per_formula_unit": 1.16, "dimensions_of_bonding": 3, "is_polar": true, "nearest_neighbours_Å": {"Ni–Ni": 2.43, "Mg–Ni": 2.83, "Y–Ni": 2.87, "La–Ni": 2.91}, "neighbours": {"La": "12 Ni (3 at 2.91, 6 at 2.92 and 3 at 2.95 Å) and 4 Mg (3 at 3.06 and 1 at 3.08 Å)", "Y": "12 Ni (3 at 2.87 and 9 at 2.90 Å) and 4 Mg (1 at 2.99 and 3 at 3.01 Å)", "Mg1": "12 Ni (3 at 2.83, 3 at 2.89 and 6 at 2.91 Å), 3 Y at 3.01 Å and 1 La at 3.08 Å", "Mg2": "12 Ni (6 at 2.89, 3 at 2.91 and 3 at 3.00 Å), 1 Y at 2.99 Å and 3 La at 3.06 Å", "Ni1": "6 Ni (3 at 2.47 and 3 at 2.55 Å), 3 Mg at 2.91 Å and 3 La at 2.91 Å [icosahedron]", "Ni2": "6 Ni (3 at 2.43 and 3 at 2.48 Å), 3 Mg at 2.89 Å and 3 Y at 2.90 Å [icosahedron]", "Ni3": "6 Ni at 2.43 to 2.55 Å, 1 Y at 2.87 Å, 3 Mg (2 at 2.91 and 1 at 3.00 Å) and 2 La at 2.92 Å [icosahedron]", "Ni4": "6 Ni at 2.43 to 2.52 Å, 3 Mg (1 at 2.83 and 2 at 2.89 Å), 2 Y at 2.90 Å and 1 La at 2.95 Å [icosahedron]"}, "lowest_mixture_of_other_formulas": [{"formula": "LaMgNi4", "space_group": "F-43m", "share_of_atoms": 0.5, "formation_energy_eV_per_atom": -0.241, "structure_is_from": "the Materials Project"}, {"formula": "YMgNi4", "space_group": "F-43m", "share_of_atoms": 0.5, "formation_energy_eV_per_atom": -0.337, "structure_is_from": "the Materials Project"}], "energy_above_that_mixture_meV_per_atom": -1}, "structure": {"cell": {"a": 4.954, "c": 24.318}, "sites": [["La", "3a", 0, 0, 0], ["Y", "3a", 0, 0, 0.4992], ["Mg", "3a", 0, 0, 0.1266], ["Mg", "3a", 0, 0, 0.622], ["Ni", "3a", 0, 0, 0.311], ["Ni", "3a", 0, 0, 0.8116], ["Ni", "9b", 0.168, 0.832, 0.3973], ["Ni", "9b", 0.1698, 0.8302, 0.8943]], "relaxed_in": "r²SCAN", "before_relaxation": {"source": "a guess, made by putting other elements into another crystal's structure, and relaxing or resizing it with learned potentials", "space_group": "R3m", "cell": {"a": 4.955, "c": 24.287}, "sites": [["La", "3a", 0, 0, 0], ["Y", "3a", 0, 0, 0.4988], ["Mg", "3a", 0, 0, 0.1267], ["Mg", "3a", 0, 0, 0.6216], ["Ni", "3a", 0, 0, 0.311], ["Ni", "3a", 0, 0, 0.8116], ["Ni", "9b", 0.168, 0.832, 0.3969], ["Ni", "9b", 0.1692, 0.8308, 0.8943]]}}, "notes_on_the_results": {"notes": ["The formation energy is relative to double hcp La, hcp Y (ferromagnetic in r²SCAN, unlike the real metal; the moments lower that metal by about 40 meV per Y atom), hcp Mg and ferromagnetic fcc Ni.", "The relaxed crystal is itself among the listed phases, one built by analogy with a form of CeYMg₂Ni₈.", "The magnetic order is undecided, since the lowest states are too close to rank with confidence. DFT often gives a metal weak moments that the real one lacks, so this one's may not be real."]}, "run_times": {"relaxation_and_ground_state": ["The learned potential PET-OMat, first guess at the structure, which DFT may not use (12 atoms): 8 s on 4 vCPUs (AMD EPYC).", "r²SCAN single point, 9 runs (12 atoms): from 19 s (64 k-points, spin-polarised) to 42 s (256 k-points, spin-polarised, light settings) on 4 vCPUs (AMD EPYC), summing to 4.7 min.", "r²SCAN single point (12 atoms, 500 k-points, spin-polarised): 21 s on 16 vCPUs (AMD EPYC).", "r²SCAN relaxation (12 atoms, 256 k-points, spin-polarised, 4 steps): 23 s on 16 vCPUs (AMD EPYC).", "r²SCAN single point with band energies (12 atoms, 500 k-points, bands at 150 k-points, spin-polarised): 44 s on 16 vCPUs (AMD EPYC).", "Together these used 43 vCPU-minutes."]}}